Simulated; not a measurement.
{"formula": "Y2MgPt4Ge3", "space_group": "P-4m2", "property": "Bader charges", "method": {"name": "r²SCAN, with Bader's analysis of the density", "program": "our DFT code", "known_error": "In our tests on over 100 crystals, our DFT code's and VASP's mean charges of an element differed by 0.01 e in the median, and by about 0.3 e at most, in perchlorates, where our DFT code's match a calculation with all the electrons."}, "notes": ["Sites are numbered by element in the order of the structure's list, and are given only where an element's atoms differ by 0.05 e or more.", "A Bader charge is not an oxidation state: in a salt it's usually smaller, and in an alloy it also counts how the atoms share the space.", "Our own script averages the atoms' charges, and gives any maximum of the density on a bond between two like atoms of a non-metal or metalloid to those atoms.", "Electrons between the atoms, as in an electride, count as an atom's unless the density has a maximum there.", "The values leave out spin–orbit coupling."], "values": {"mean_charges_e": {"Y": 1.83, "Mg": 1.59, "Pt": -1.38, "Ge": 0.09}, "charges_of_unlike_sites_e": {"Pt1": -0.86, "Pt2": -0.88, "Pt3": -1.89, "Ge1": -0.16, "Ge2": 0.21}, "mean_basin_volumes_Å3": {"Y": 15.5, "Mg": 5.5, "Pt": 24.7, "Ge": 16.6}}, "structure": {"cell": {"a": 4.114, "c": 10.944}, "sites": [["Y", "2g", 0, 0.5, 0.2578], ["Mg", "1a", 0, 0, 0], ["Pt", "1c", 0.5, 0.5, 0.5], ["Pt", "1d", 0, 0, 0.5], ["Pt", "2g", 0, 0.5, 0.8537], ["Ge", "1b", 0.5, 0.5, 0], ["Ge", "2g", 0, 0.5, 0.6344]], "relaxed_in": "r²SCAN", "starting_structure": "a calculated one from the Alexandria database"}, "ground_state": {"method": "r²SCAN", "program": "our DFT code", "energy_above_hull_meV_per_atom": 57, "magnetic_order": "none"}, "run_times": {"this_property": ["Our DFT code, r²SCAN single point with Bader charges (10 atoms, 486 k-points): 44 s on 4 vCPUs (AMD EPYC)."]}}